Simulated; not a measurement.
{"formula": "MgV2O2F6", "space_group": "P1", "property": "refractive index and optical absorption", "method": {"name": "r²SCAN+U by independent particles, moved to HSE06's gap, without excitons, local fields, phonons or spin–orbit coupling", "program": "dft", "known_error": "We have no test on magnets, and in our tests on 54 other crystals with direct gaps over 1.2 eV, it missed the refractive index measured below the gap by 3% on average."}, "notes": ["The onsets share the error of HSE06's gap. In our tests on seven magnetic oxides of Ti or V, HSE06's gap was 0.9 to 2.2 eV wider than the measured one.", "Coordinates of k are in the reciprocal axes of the conventional cell.", "The remaining notes are on the crystal's structure and ground state.", "In our tests on five chlorides and bromides, the gap in r²SCAN with a U was up to 1.5 eV too narrow. We have tested no fluoride, whose gap may be several eV too narrow.", "r²SCAN+U can choose the wrong magnetic order, or give one to a crystal that really has none.", "A U can give moments to a compound with one d electron that really has none, as it does the metal SrVO₃, and VO₂, whose ions really pair."], "caution": "Some of these results are doubtful; see the notes after them.", "structure": {"cell": {"a": 5.144, "b": 5.974, "c": 5.42, "alpha": 83, "beta": 102.75, "gamma": 96.18}, "sites": [["Mg", "1a", 0, 0, 0], ["V", "1a", 0.4757, 0.2135, 0.5663], ["V", "1a", 0.9593, 0.5205, 0.2476], ["O", "1a", 0.2358, 0.4653, 0.4477], ["O", "1a", 0.715, 0.3664, 0.4491], ["F", "1a", 0.0847, 0.691, 0.9728], ["F", "1a", 0.2774, 0.1528, 0.8234], ["F", "1a", 0.2806, 1.0461, 0.3174], ["F", "1a", 0.6817, 0.9726, 0.7245], ["F", "1a", 0.8507, 0.289, 0.03], ["F", "1a", 0.8203, 0.7934, 0.2534]], "relaxed_in": "r²SCAN+U (U = 1 eV on V)", "starting_structure": "a calculated one from the Materials Project"}, "values": {"refractive_index_at_long_wavelengths": 1.63, "electronic_permittivity": 2.67, "refractive_index_at_589_nm": 1.68, "refractive_index_at_589_nm_by_polarisation": {"at 41° from b": 1.48, "at 53° from b": 1.69, "at 25° from a": 1.84}, "birefringence_at_long_wavelengths": 0.299, "birefringence_at_589_nm": 0.357, "abbe_number": 18, "onset_of_direct_absorption_at_1_per_μm_eV": 3.13, "onset_above_band_gap_eV": 0.0, "onset_of_direct_absorption_at_10_per_μm_eV": 3.86, "direct_absorption_at_589_nm_per_μm": 0, "efficiency_of_an_ideal_solar_cell_0.5_μm_thick_by_direct_absorption_percent": 2.5}, "ground_state": {"method": "r²SCAN+U", "program": "dft", "energy_above_hull_meV_per_atom": 102, "magnetic_order": "ferromagnetic", "kind_of_order_is_decided_in_this_method": false}, "notes_on_the_results": {"notes": ["Every transition is moved up by 1.62 eV, which makes the least direct gap 3.13 eV, as in HSE06. That is also its band gap.", "The transition across r²SCAN+U's least direct gap, at the zone-boundary point k = (0, 0.5, 0), is weak: its Kane energy 2|p|²/m is 0.04 eV, as a mean over polarisations. No transition at that point up to 3.0 eV higher has a mean Kane energy of 1 eV.", "Some polarisation reaches 1 per μm at 3.13 eV, and at 4.26 eV all of them do, a spread of 1.13 eV. The first polarisation lies at 12° from a and the last at 32° from c, 86° apart. In between, the strongest absorption falls back to 0.01 per μm, at 4.14 eV.", "Up to 10 eV, the mean ε₂, smoothed by 0.1 eV, has 7 peaks, of which the lowest in energy and the most prominent are 1.6 at 3.9 eV, 1.2 at 5.0 eV, 1.6 at 6.5 eV and 3.0 at 7.3 eV.", "Sunlight (AM1.5G) offers 1.3 mA/cm² above the band gap of 3.13 eV, of which a film 500 nm thick on a mirror, with no reflection at its front, absorbs 1.0. With only the radiative loss of a perfect absorber with that gap, a film's efficiency would be 2.5%. That is as uncertain as the absorption near the edge.", "The shift exceeds the gap that it corrects, so the strength of the absorption near the edge is uncertain. Where that absorption is strong, the index is uncertain too, even at long wavelengths. In a magnet one shift for all transitions is crude, and those within an ion's own shell, which colour many such crystals, are missing.", "The remaining notes are on the crystal's structure and ground state.", "The crystal's relaxation moved far from the starting structure.", "Another structure of this formula, one from the Materials Project in space group P1 too but with its atoms arranged differently, lies 39 meV per atom below the crystal.", "The magnetic order is undecided, since the lowest states are too close to rank with confidence."]}, "run_times": {"this_property": ["HSE06 single point with band energies (11 atoms, 48 k-points, bands at 5 k-points, spin-polarised): 51 s on 16 vCPUs (Intel Xeon).", "r²SCAN+U single point with independent-particle optics (11 atoms, 384 k-points, 91 bands, k·p interpolation between the k-points, spin-polarised): 2.0 min on 16 vCPUs (Intel Xeon).", "r²SCAN+U single point with independent-particle optics (11 atoms, 384 k-points, 1 k-point for the optics, 27 empty bands, spin-polarised): 2.1 min on 16 vCPUs (Intel Xeon).", "Together these used 80 vCPU-minutes."]}}